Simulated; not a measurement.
{"formula": "LiNpI6", "space_group": "P-31m", "property": "Mössbauer parameters", "of": {"nucleus": "237Np"}, "method": {"name": "r²SCAN+rVV10", "program": "dft", "known_error": "In our tests its isomer shifts missed 6 measured ones by 6 mm/s on average, of a range of 92."}, "notes": ["The parameters are for atoms at rest. They are calculated with harder PAW data than usual. Velocities are for the γ ray of 59.54 keV. The coupling is eQVzz, for the ground level's tabulated quadrupole moment Q of +3886 mb (Stone, IAEA, INDC(NDS)-0833, 2021).", "The isomer shift is against NpAl₂, from the density at the nucleus by a straight line that is fitted to the measured shifts of 6 sites. So few sites, of which only one is in a metal, make the known error itself unsure. The one of Np(VI) was missed by 16 mm/s when it was left out of the fit. We haven't compared this nucleus's calculated couplings with measured ones.", "Spin–orbit coupling is left out, which can move the gradients at and beside Np and I. In our tests it moved some heavy elements' by next to nothing, and Bi's in Bi₂Se₃ by over half.", "The gradients are those of the magnetic state, whose order, uneven filling of the orbitals or slight distortion can give a site a gradient or an asymmetry that the structure's symmetry forbids.", "The remaining notes are on the crystal's structure and ground state.", "A partly filled 5f shell has several states in r²SCAN, and a calculation can end in one that is up to 0.1 eV per atom above the lowest, with another gap and another ranking of the magnetic orders.", "The ground state's moments on neptunium are the spins alone, without the orbital moments that spin–orbit coupling brings. The real moments on neptunium, and their order, may be quite different, or they may vanish.", "r²SCAN puts the filled 5f levels of neptunium too high and the empty ones too low, so the real gap may be much wider than r²SCAN's, as it was by 1.5 to 2 eV in our tests of three dioxides.", "r²SCAN+rVV10 can choose the wrong magnetic order, or give one to a crystal that really has none."], "caution": "The crystal's structure or ground state is in some doubt; see the notes after the results.", "values": {"sites": {"Np": {"isomer_shift_mm_per_s": -9, "quadrupole_coupling_mm_per_s": null}}}, "structure": {"cell": {"a": 7.164, "c": 7.093}, "sites": [["Li", "1a", 0, 0, 0], ["Np", "1b", 0, 0, 0.5], ["I", "6k", 0.3272, 0, 0.2512]], "relaxed_in": "r²SCAN+rVV10", "starting_structure": "a calculated one, made by putting other elements into a structure from the Materials Project or the Crystallography Open Database and relaxing it with the learned potential PET-OMat"}, "ground_state": {"method": "r²SCAN+rVV10", "program": "dft", "energy_above_hull_meV_per_atom": 91, "magnetic_order": "antiferromagnetic"}, "notes_on_the_results": {"notes": ["At Np the calculation gives a quadrupole coupling eQVzz of +1.99 mm/s, from Vzz = +1.02 at 48° to its shortest bond (to I) and η = 0.71, with Vzz in 10²¹ V/m².", "No quadrupole coupling is given as a value, since the f shell may be partly filled, and this calculation can't be relied on for which of its orbitals are filled.", "No hyperfine field is given, since at Np it usually comes mostly from the 5f electrons' orbital moment, which needs spin–orbit coupling.", "The remaining notes are on the crystal's structure and ground state.", "The crystal's relaxation moved far from the starting structure.", "The crystal's relaxation began in space group C2/m with 8 atoms in the primitive cell, and ended within 0.03 Å of the higher symmetry of space group P-31m."]}, "run_times": {"this_property": ["r²SCAN+rVV10 single point with electric field gradients (16 atoms, 80 k-points, spin-polarised, 800 eV cutoff): 18 min on 32 vCPUs (Intel Xeon)."]}}